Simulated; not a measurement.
{"formula": "Ba2YBiO6", "space_group": "C2/m", "property": "relaxed structure and formation energy", "method": {"name": "r²SCAN", "program": "dft", "known_error": "On oxides and halides in our tests, it missed measured formation enthalpies by 0.07 eV per atom and volumes by 1% on average. Its competing phases and elements may have used any of our builds. Put on one zero, their energies agreed within 0.13 meV per atom in nine of ten, but about one magnetic run in fifty ended in another state."}, "notes": ["A learned potential took the relaxation's first steps, and DFT finished it. No distortion of lower symmetry was looked for, except any that an order of spins or orbitals brings, so the crystal may be unstable against one.", "The values with spin–orbit coupling rest on a further run, with no atom moved. All the others leave it out. In our tests on four compounds of Pb, formation energies lay 0.12 eV per atom below measured enthalpies on average without the coupling, and 0.03 below with it.", "The hull is built from a list of measured and predicted phases of these elements, in the same method. Most of those were relaxed by a learned potential and then loosely by DFT, which in a few left the potential's cell as it was.", "In our tests the cohesive energies of 22 transition metals missed by 0.4 eV per atom on average, and a compound carries its elements' errors in proportion.", "Without spin–orbit coupling, which lowers free atoms of Tl, Pb, Bi and Po, the cohesive energy is too high.", "A label such as O1 counts that element's sites, in the structure's order.", "The formation energy is relative to bcc Ba, hcp Y (ferromagnetic in r²SCAN, unlike the real metal; the moments lower that metal by about 40 meV per Y atom), rhombohedral Bi and O₂ molecules.", "The gap in r²SCAN is typically 20 to 30% too narrow, by our tests."], "caution": "Some of these results are doubtful; see the notes after them.", "values": {"formation_energy_eV_per_atom": -2.674, "energy_above_hull_meV_per_atom": 0, "cohesive_energy_eV_per_atom": 5.43, "band_gap_eV": 2.69, "gap_is_direct": true, "least_direct_gap_eV": 2.69, "density_g_per_cm3": 7.0, "volume_Å3_per_atom": 15.87, "magnetic_order": "none", "formation_energy_with_spin_orbit_eV_per_atom": -2.627, "band_gap_with_spin_orbit_eV": 2.73, "least_direct_gap_with_spin_orbit_eV": 2.73, "dimensions_of_bonding": 3, "is_polar": false, "nearest_neighbours_Å": {"Bi–O": 2.1, "Y–O": 2.23, "Ba–O": 2.75}, "neighbours": {"Ba": "12 O at 2.75 to 3.36 Å [BaO₁₂ cuboctahedron]", "Y": "6 O at 2.23 Å [YO₆ octahedron]", "Bi": "6 O at 2.10 Å [BiO₆ octahedron]", "O1": "1 Bi at 2.10 Å, 1 Y at 2.23 Å and 4 Ba (1 at 2.75, 2 at 3.05 and 1 at 3.36 Å)", "O2": "1 Bi at 2.10 Å, 1 Y at 2.23 Å and 4 Ba at 2.86 to 3.23 Å"}, "shortest_distances_of_other_pairs_Å": {"Ba–Bi": 3.71, "Ba–Y": 3.72}, "lowest_mixture_of_other_formulas": [{"formula": "Ba4Bi2O9", "space_group": "P-1", "share_of_atoms": 0.75, "formation_energy_eV_per_atom": -2.152, "structure_is_by_analogy": true}, {"formula": "Y2O3", "space_group": "Ia-3", "share_of_atoms": 0.25, "formation_energy_eV_per_atom": -3.871, "structure_is_from": "the Materials Project"}], "energy_above_that_mixture_meV_per_atom": -92}, "measured": ["Measured on Ba2YBiO6 (Fm-3m): volume 15.73 Å³/atom (diffraction)."], "structure": {"cell": {"a": 10.509, "b": 6.069, "c": 6.102, "beta": 125.39}, "sites": [["Ba", "4i", 0.2494, 0, 0.7468], ["Y", "2a", 0, 0, 0], ["Bi", "2d", 0, 0.5, 0.5], ["O", "4i", 0.2578, 0, 0.2054], ["O", "8j", 0.0277, 0.2566, 0.286]], "relaxed_in": "r²SCAN", "before_relaxation": {"source": "a guess, made by putting other elements into another crystal's structure, and relaxing or resizing it with learned potentials", "space_group": "C2/m", "cell": {"a": 10.511, "b": 6.073, "c": 6.102, "beta": 125.34}, "sites": [["Ba", "4i", 0.25, 0, 0.7466], ["Y", "2a", 0, 0, 0], ["Bi", "2d", 0, 0.5, 0.5], ["O", "4i", 0.2576, 0, 0.2034], ["O", "8j", 0.0285, 0.2566, 0.2862]]}}, "notes_on_the_results": {"notes": ["Through its 12 O, Ba shares faces with 6 Ba, 4 Y and 4 Bi, and corners with 12 Ba. Through its 6 O, Y shares faces with 8 Ba, and corners with 6 Bi. Through its 6 O, Bi shares faces with 8 Ba, and corners with 6 Y.", "Another structure of this formula, one built by analogy with a form of Ba₂LuBiO₆, in space group R-3, is level with the crystal, and has nearly the same volume.", "Another structure of this formula, a measured one (COD 2002487) in space group Fm-3m, lies 7 meV per atom above the crystal.", "The relaxed crystal is itself among the listed phases, one built by analogy with a form of Ba₂TbBiO₆.", "No moments survive from a start with parallel spins.", "The band gap is direct, at the zone-boundary point k = (1, 0, 0). The valence bands are as high at the zone-boundary point k = (0.5, 0.5, −0.5), to within 0.01 eV. Here k is in the reciprocal axes of the conventional cell."]}, "run_times": {"relaxation_and_ground_state": ["The learned potential PET-MAD, first guess at the structure, which DFT may not use (10 atoms): 11 s on 4 vCPUs (AMD EPYC).", "r²SCAN single point, 3 runs (10 atoms): from 6 s (48 k-points) to 14 s (6×6×6 k-mesh) on 4 vCPUs (AMD EPYC), summing to 34 s.", "r²SCAN relaxation (10 atoms, 4×4×4 k-mesh, 4 steps): 12 s on 4 vCPUs (AMD EPYC).", "r²SCAN single point with band energies (10 atoms, 4×4×4 k-mesh, bands at 134 k-points): 8 s on 16 vCPUs (AMD EPYC).", "r²SCAN single point with band energies (10 atoms, 4×4×4 k-mesh, bands at 40 k-points): 12 s on 4 vCPUs (AMD EPYC).", "r²SCAN+SOC single point with band energies (10 atoms, 48 k-points, bands at 9 k-points): 7 s on 16 vCPUs (AMD EPYC).", "Together these used 8.6 vCPU-minutes."]}}